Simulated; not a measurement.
{"formula": "Y8CoAl3", "space_group": "P6_3mc", "property": "relaxed structure and formation energy", "method": {"name": "r²SCAN", "program": "dft", "known_error": "On alloys and other crystals with few anions or none in our tests, it missed measured formation enthalpies by 0.05 eV per atom and volumes by 1.5% on average. Its competing phases and elements may have used any of our builds. Put on one zero, their energies agreed within 0.13 meV per atom in nine of ten, but about one magnetic run in fifty ended in another state."}, "notes": ["A learned potential took the relaxation's first steps, and DFT finished it. No distortion of lower symmetry was looked for, except any that an order of spins or orbitals brings, so the crystal may be unstable against one.", "The hull is built from a list of measured and predicted phases of these elements, in the same method. Most of those were relaxed by a learned potential and then loosely by DFT, which in a few left the potential's cell as it was.", "In our tests the cohesive energies of 22 transition metals missed by 0.4 eV per atom on average, and a compound carries its elements' errors in proportion.", "A label such as Y1 counts that element's sites, in the structure's order.", "The formation energy is relative to hcp Y (ferromagnetic in r²SCAN, unlike the real metal; the moments lower that metal by about 40 meV per Y atom), ferromagnetic fcc Co (lower in r²SCAN than its usual form) and fcc Al.", "Our list of phases has no other structure of this formula, so none was compared.", "r²SCAN puts the magnetic metals Cr, Fe and Co too low in energy beside many of their compounds, so one that has been made can seem unstable, most of all where that element is among its competing phases. In our tests, the formation energies of CoSb, Co₂P, Zr₂Co, HfCo₂, FeGe, FeSi and Cr₃Si lay about 0.1 to 0.2 eV per atom above measured ones, but those of Pt's alloys with Cr or Fe (CrPt₃, FePt, FePt₃ and Fe₃Pt) lay about as far below.", "Its gap is called direct or indirect in the zone of the magnetic cell, which is twice as large as the crystal's primitive cell and folds its bands.", "r²SCAN can choose the wrong magnetic order, or give one to a crystal that really has none."], "caution": "Some of these results are doubtful; see the notes after them.", "values": {"formation_energy_eV_per_atom": -0.296, "energy_above_hull_meV_per_atom": 0, "cohesive_energy_eV_per_atom": 4.33, "band_gap_eV": 0.09, "gap_is_direct": true, "least_direct_gap_eV": 0.09, "density_g_per_cm3": 4.51, "volume_Å3_per_atom": 26.11, "magnetic_order": "antiferromagnetic", "kind_of_order_is_decided_in_this_method": true, "net_moment_μB_per_formula_unit": 0.0, "dimensions_of_bonding": 3, "is_polar": true, "nearest_neighbours_Å": {"Y–Co": 2.72, "Y–Al": 3.01}, "neighbours": {"Y1": "6 Al (3 at 3.35 and 3 at 3.40 Å) and 8 Y (2 at 3.45, 3 at 3.46 and 3 at 3.63 Å)", "Y2": "1 Co at 2.72 Å, 3 Al at 3.16 Å and 9 Y (3 at 3.54, 3 at 3.62 and 3 at 3.64 Å)", "Y3": "1 Co at 2.86 Å, 4 Al (2 at 3.01, 1 at 3.22 and 1 at 3.68 Å) and 7 Y at 3.30 to 3.63 Å", "Y4": "1 Co at 2.83 Å, 4 Al (2 at 3.22 and 2 at 3.76 Å) and 8 Y at 3.30 to 3.64 Å", "Co": "7 Y (1 at 2.72, 3 at 2.83 and 3 at 2.86 Å)", "Al": "11 Y at 3.01 to 3.76 Å"}, "lowest_mixture_of_other_formulas": [{"formula": "Y10CoAl3", "space_group": "P6_3/mmc", "share_of_atoms": 0.48, "formation_energy_eV_per_atom": -0.239, "structure_is_from": "OQMD"}, {"formula": "Y3Al2", "space_group": "I4/mcm", "share_of_atoms": 0.343, "formation_energy_eV_per_atom": -0.4, "structure_is_by_analogy": true}, {"formula": "Y12Co5Al", "space_group": "Immm", "share_of_atoms": 0.176, "formation_energy_eV_per_atom": -0.127, "structure_is_from": "Alexandria"}], "energy_above_that_mixture_meV_per_atom": -21}, "structure": {"cell": {"a": 10.243, "c": 6.896}, "sites": [["Y", "2a", 0, 0, 0], ["Y", "2b", "1/3", "2/3", 0.1039], ["Y", "6c", 0.1743, 0.8257, 0.7758], ["Y", "6c", 0.4668, 0.5332, 0.4853], ["Co", "2b", "1/3", "2/3", 0.7093], ["Al", "6c", 0.1635, 0.8365, 0.2425]], "relaxed_in": "r²SCAN", "before_relaxation": {"source": "a guess, made by putting other elements into another crystal's structure, and relaxing or resizing it with learned potentials", "space_group": "P6_3mc", "cell": {"a": 10.186, "c": 6.931}, "sites": [["Y", "2a", 0, 0, 0], ["Y", "2b", "1/3", "2/3", 0.1056], ["Y", "6c", 0.175, 0.825, 0.7799], ["Y", "6c", 0.4659, 0.5341, 0.4871], ["Co", "2b", "1/3", "2/3", 0.7105], ["Al", "6c", 0.1637, 0.8363, 0.2428]]}}, "notes_on_the_results": {"notes": ["The relaxed crystal is itself among the listed phases, one built by analogy with a form of Y₈CoIn₃.", "Calculated moments can open a gap as narrow as this crystal's in one that is really a metal, as r²SCAN's do in TaSe₂, though a real gap may also be wider."]}, "run_times": {"relaxation_and_ground_state": ["The learned potential PET-OMat, first guess at the structure, which DFT may not use (24 atoms): 9 s on 4 vCPUs (AMD EPYC).", "r²SCAN single point, 2 runs (24 atoms): 35 s (96 k-points, light settings) and 56 s (36 k-points, spin-polarised) on 4 vCPUs (AMD EPYC).", "r²SCAN single point, 8 runs (spin-polarised): from 20 s (24 atoms, 96 k-points, light settings) to 2.2 min (48 atoms, 100 k-points) on 16 vCPUs (AMD EPYC), summing to 7.8 min.", "r²SCAN relaxation (24 atoms, 96 k-points, spin-polarised, 5 steps): 56 s on 16 vCPUs (AMD EPYC).", "r²SCAN single point with band energies, 3 runs (48 atoms, 100 k-points, spin-polarised): from 2.2 min (bands at 9 k-points) to 4.3 min (bands at 63 k-points) on 16 vCPUs (AMD EPYC), summing to 10 min.", "Together these used 5.2 vCPU-hours."]}}